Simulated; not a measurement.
{"formula": "C11H15NO3", "space_group": "P-1", "property": "orbital make-up of the electronic states", "method": {"name": "r²SCAN+rVV10, with Löwdin's projections of the states", "program": "our DFT code", "known_error": "In our tests on 61 crystals, our DFT code and VASP agreed within 0.05 eV on a centre and 1 point on a share nine times in ten, but another choice of orbitals often changes a share by 10 to 60% of itself, and typically moves a centre by 0.1 eV, or by 0.3 for an early metal's d and 0.7 for a metal's p."}, "notes": ["Our DFT code projects the states on free atoms' orbitals, made orthogonal by Löwdin's method, and our own script averages over energy, so counts and shares are approximate.", "A shell's centre is the mean energy of the middle 80% of its filled states, over all its element's atoms, and its marks are the means around their 10% and 90% points. Its count includes its share of the bonds, so a formally empty shell has one too.", "What a shell has below the lowest energy that is counted, as in the 2s bands of N, O and F, is left out, so its count can be short.", "Energies are from the valence-band top, and states are counted down to −12 eV. A shell may have gaps between its marks, so its centre is a mean and needn't be a level. Weight in a distant band can pull a mark far out, and the centre too.", "The shares of the highest filled and the lowest empty state are means over any states that are degenerate with them. Those within 0.3 eV can differ, since a flatter band nearby can outweigh that state.", "The rest of the states lies in shells that aren't named, such as most elements' outer s, or in no orbital, as between the atoms.", "The remaining notes are on the crystal's structure and ground state.", "In a crystal of molecules, the gap in r²SCAN+rVV10 was typically 35 to 45% narrower than by G₀W₀ in our tests."], "structure": {"cell": {"a": 5.034, "b": 9.106, "c": 11.82, "alpha": 67.07, "beta": 83.5, "gamma": 85.73}, "sites": [["C", "2i", 0.0172, 0.2789, 0.1301], ["C", "2i", 0.0271, 0.7899, 0.5488], ["C", "2i", 0.079, 0.7455, 0.6756], ["C", "2i", 0.1588, 0.6296, 0.3358], ["C", "2i", 0.1616, 0.6649, 0.1981], ["C", "2i", 0.2109, 0.7799, 0.3556], ["C", "2i", 0.2289, 0.6436, 0.8637], ["C", "2i", 0.2905, 0.6597, 0.7408], ["C", "2i", 0.42, 0.7422, 0.1263], ["C", "2i", 0.4771, 0.849, 0.2885], ["C", "2i", 0.4732, 0.8887, 0.1515], ["H", "2i", 0.0319, 0.4195, 0.6148], ["H", "2i", -0.0078, 0.7463, 0.1617], ["H", "2i", 0.0507, 0.8705, 0.3241], ["H", "2i", 0.1339, 0.2645, 0.0525], ["H", "2i", 0.1309, 0.5555, 0.1845], ["H", "2i", 0.2757, 0.1481, 0.2689], ["H", "2i", 0.315, 0.5398, 0.3769], ["H", "2i", 0.3475, 0.5828, 0.9402], ["H", "2i", 0.3163, 0.9811, 0.1169], ["H", "2i", 0.3368, 0.0583, 0.8956], ["H", "2i", 0.4086, 0.7751, 0.0275], ["H", "2i", 0.3649, 0.242, 0.6743], ["H", "2i", 0.468, 0.6174, 0.7012], ["H", "2i", 0.3866, 0.0412, 0.6184], ["H", "2i", 0.4127, 0.3445, 0.8468], ["O", "2i", 0.1779, 0.1397, 0.4939], ["O", "2i", 0.2281, 0.741, 0.4852], ["O", "2i", 0.4695, 0.0103, 0.6953], ["N", "2i", 0.1058, 0.2185, 0.2437]], "relaxed_in": "r²SCAN+rVV10", "starting_structure": "a measured one from the Crystallography Open Database"}, "values": {"filled_shells": {"C 2p": {"electrons_per_atom": 2.8, "centre_eV": -4.99, "lower_mark_eV": -9.4, "upper_mark_eV": -1.3}, "H 1s": {"electrons_per_atom": 0.7, "centre_eV": -5.64, "lower_mark_eV": -9.9, "upper_mark_eV": -2.6}, "O 2p": {"electrons_per_atom": 4.6, "centre_eV": -4.07, "lower_mark_eV": -8.5, "upper_mark_eV": -1.2}, "N 2p": {"electrons_per_atom": 3.5, "centre_eV": -5.83, "lower_mark_eV": -9.7, "upper_mark_eV": -0.9}}, "shares_within_0.3_eV_of_the_valence_band_top_percent": {"C 2p": 88, "O 2p": 10, "the rest": 1}, "shares_within_0.3_eV_of_the_conduction_band_bottom_percent": {"C 2p": 63, "O 2p": 21, "N 2p": 11, "H 1s": 1, "the rest": 5}, "shares_of_the_highest_filled_state_percent": {"C 2p": 88, "O 2p": 10, "the rest": 1}, "shares_of_the_lowest_empty_state_percent": {"C 2p": 64, "O 2p": 20, "N 2p": 10, "H 1s": 1, "the rest": 5}}, "ground_state": {"method": "r²SCAN+rVV10", "program": "our DFT code", "energy_above_hull_meV_per_atom": 146, "magnetic_order": "none"}, "notes_on_the_results": {"notes": ["The remaining notes are on the crystal's structure and ground state.", "Its volume ends 8% smaller than in the measured structure from which it began. The calculation leaves out thermal and zero-point expansion."]}, "run_times": {"this_property": ["Our DFT code, r²SCAN+rVV10 single point with density of states (60 atoms, 45 k-points, 385-point k-mesh for the density of states): 1.9 min on 16 vCPUs (AMD EPYC)."]}}